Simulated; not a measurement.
{"formula": "Ti8C3Sb2N3", "space_group": "P-3m1", "property": "relaxed structure and formation energy", "method": {"name": "r²SCAN", "program": "dft", "known_error": "On compounds other than oxides and halides in our tests, it missed measured formation enthalpies by 0.06 eV per atom and volumes by 1.6% on average. Its competing phases and elements may have used any of our builds. Put on one zero, their energies agreed within 0.13 meV per atom in nine of ten, but about one magnetic run in fifty ended in another state."}, "notes": ["A learned potential took the relaxation's first steps, and DFT finished it. No distortion of lower symmetry was looked for, except any that an order of spins or orbitals brings, so the crystal may be unstable against one.", "The values with spin–orbit coupling rest on a further run, with no atom moved. All the others leave it out.", "The hull is built from a list of measured and predicted phases of these elements, in the same method. Most of those were relaxed by a learned potential and then loosely by DFT, which in a few left the potential's cell as it was.", "In our tests the cohesive energies of 22 transition metals missed by 0.4 eV per atom on average, and a compound carries its elements' errors in proportion.", "The states at the Fermi level are averaged over about 0.1 eV.", "A label such as Ti1 counts that element's sites, in the structure's order.", "Our list of phases has no other structure of this formula, so none was compared."], "values": {"formation_energy_eV_per_atom": -1.18, "energy_above_hull_meV_per_atom": 92, "cohesive_energy_eV_per_atom": 6.17, "band_gap_eV": 0.0, "states_at_fermi_level_per_eV_per_atom": 0.52, "unenhanced_sommerfeld_coefficient_mJ_per_K2_per_mol_of_atoms": 1.22, "density_g_per_cm3": 6.02, "volume_Å3_per_atom": 12.15, "magnetic_order": "none", "formation_energy_with_spin_orbit_eV_per_atom": -1.18, "band_gap_with_spin_orbit_eV": 0.0, "states_at_fermi_level_with_spin_orbit_per_eV_per_atom": 0.52, "dimensions_of_bonding": 3, "is_polar": false, "nearest_neighbours_Å": {"Ti–C": 2.08, "Ti–N": 2.09, "Ti–Sb": 2.89}, "neighbours": {"Ti1": "3 C at 2.08 Å, 3 Sb at 2.89 Å and 9 Ti (3 at 2.98 and 6 at 3.12 Å)", "Ti2": "3 N at 2.09 Å, 9 Ti (3 at 2.88 and 6 at 3.12 Å) and 3 Sb at 2.89 Å", "Ti3": "6 C (3 at 2.16 and 3 at 2.24 Å) and 12 Ti (3 at 2.98, 3 at 2.99 and 6 at 3.12 Å) [TiC₆ octahedron]", "Ti4": "6 N (3 at 2.15 and 3 at 2.17 Å) and 12 Ti (3 at 2.88, 3 at 3.02 and 6 at 3.12 Å) [TiN₆ octahedron]", "C1 and C2": "6 Ti at 2.08 to 2.24 Å", "Sb": "6 Ti at 2.89 Å and 6 Sb at 3.12 Å [anticuboctahedron]", "N1": "6 Ti at 2.17 Å", "N2": "6 Ti (3 at 2.09 and 3 at 2.15 Å)"}, "lowest_mixture_of_other_formulas": [{"formula": "Ti2CN", "space_group": "I4_1/amd", "share_of_atoms": 0.75, "formation_energy_eV_per_atom": -1.506, "structure_is_from": "our own calculations"}, {"formula": "TiSb", "space_group": "P6_3/mmc", "share_of_atoms": 0.25, "formation_energy_eV_per_atom": -0.567, "structure_is_from": "the Materials Project"}], "energy_above_that_mixture_meV_per_atom": 92}, "structure": {"cell": {"a": 3.118, "c": 23.091}, "sites": [["Ti", "2c", 0, 0, 0.1547], ["Ti", "2c", 0, 0, 0.3503], ["Ti", "2d", "1/3", "2/3", 0.0517], ["Ti", "2d", "1/3", "2/3", 0.4474], ["C", "1a", 0, 0, 0], ["C", "2d", "1/3", "2/3", 0.8908], ["Sb", "2d", "1/3", "2/3", 0.2526], ["N", "1b", 0, 0, 0.5], ["N", "2d", "1/3", "2/3", 0.6038]], "relaxed_in": "r²SCAN", "before_relaxation": {"source": "a calculated one from the Open Quantum Materials Database", "space_group": "P-3m1", "cell": {"a": 3.119, "c": 23.192}, "sites": [["Ti", "2c", 0, 0, 0.1541], ["Ti", "2c", 0, 0, 0.35], ["Ti", "2d", "1/3", "2/3", 0.0515], ["Ti", "2d", "1/3", "2/3", 0.4475], ["C", "1a", 0, 0, 0], ["C", "2d", "1/3", "2/3", 0.8919], ["Sb", "2d", "1/3", "2/3", 0.2519], ["N", "1b", 0, 0, 0.5], ["N", "2d", "1/3", "2/3", 0.604]]}}, "notes_on_the_results": {"notes": ["Through its 0 to 6 C and 0 to 6 N, each Ti shares edges with 3 to 12 Ti, and corners with 6 to 9 Ti (Ti–C/N–Ti 97 to 180°). That count leaves out Sb.", "The formation energy is relative to ω-Ti (lower in r²SCAN than its usual form), graphite, rhombohedral Sb and N₂ molecules.", "No lower state came from starting with parallel or opposed spins."]}, "run_times": {"relaxation_and_ground_state": ["The learned potential PET-MAD, first guess at the structure, which DFT may not use (16 atoms): 12 s on 4 vCPUs (Intel Xeon).", "r²SCAN single point, 4 runs (16 atoms): from 12 s (64 k-points, spin-polarised) to 14 s (288 k-points, light settings) on 4 vCPUs (AMD EPYC), summing to 51 s.", "r²SCAN single point, 9 runs: from 8 s (16 atoms, 225 k-points, spin-polarised, light settings) to 2.0 min (32 atoms, 144 k-points, spin-polarised, light settings) on 16 vCPUs, summing to 4.4 min.", "r²SCAN relaxation, 2 runs (16 atoms, 5 steps): 9 s (288 k-points) and 15 s (576 k-points) on 16 vCPUs (AMD EPYC).", "r²SCAN single point with band energies (16 atoms, 338 k-points, bands at 145 k-points): 15 s on 16 vCPUs (AMD EPYC).", "r²SCAN single point with density of states (16 atoms, 144 k-points, 1,152-point k-mesh for the density of states): 15 s on 16 vCPUs (Intel Xeon).", "r²SCAN+SOC single point with density of states (16 atoms, 144 k-points, 1,152-point k-mesh for the density of states): 30 s on 16 vCPUs (AMD EPYC).", "Together these used 97 vCPU-minutes."]}}